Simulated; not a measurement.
{"formula": "Ag2CuPt2O6", "space_group": "C2/m", "property": "magnetic ground state among collinear orders", "method": {"name": "r²SCAN+U (U = 3 eV on Cu)", "program": "dft", "known_error": "It can choose the wrong order, or give one to a crystal that really has none, and on three antiferromagnets of divalent Cu in our tests, r²SCAN with a U made the strongest coupling 1.3 to 1.9 times the measured one. Its competing phases and elements may have used any of our builds. Put on one zero, their energies agreed within 0.13 meV per atom in nine of ten, but about one magnetic run in fifty ended in another state."}, "notes": ["The moments are spins alone, and a site's is that within a sphere whose radius is about 0.4 of its atom's shortest bond.", "A label such as O1 counts that element's sites, in the structure's order.", "The values with spin–orbit coupling rest on a further run, with no atom moved and the spins started along c. All the others leave it out.", "In our tests on ten oxides and oxychlorides of divalent Cu, the gap in r²SCAN with a U missed measured ones by 0.4 eV on average, and was from 1.0 too narrow to 0.4 too wide.", "Where Cu is beyond divalent, the gap and the moments can be false: r²SCAN with a U gave both to LaCuO₃, whose films are paramagnetic metals (Wang et al., arXiv:2504.07369, 2025)."], "caution": "Some of these results are doubtful; see the notes after them.", "values": {"magnetic_order": "antiferromagnetic", "kind_of_order_is_decided_in_this_method": true, "net_moment_μB_per_formula_unit": 0.0, "site_moments_μB": {"Cu": [0.71, -0.71], "O1": [0.09, -0.09]}, "with_spin_orbit": {"sizes_of_spin_moments_μB": {"Cu": 0.71}}, "without_it_on_the_same_k_points": {"sizes_of_spin_moments_μB": {"Cu": 0.71}}, "list_of_orders": [{"order": "the ground state's order (spins opposed in all of the Cu–Cu pairs at 5.28 Å, half at 5.39 Å and all at 6.49 Å)", "energy_meV_per_magnetic_atom": -1.0}, {"order": "spins opposed in all of the Cu–Cu pairs at 5.28 Å, half at 5.39 Å and none at 6.49 Å", "energy_meV_per_magnetic_atom": -0.9}, {"order": "spins opposed in none of the Cu–Cu pairs at 5.28 Å, none at 5.39 Å and all at 6.49 Å", "energy_meV_per_magnetic_atom": -0.3}, {"order": "spins opposed in none of the Cu–Cu pairs at 5.28 Å, all at 5.39 Å and all at 6.49 Å", "energy_meV_per_magnetic_atom": -0.2}, {"order": "parallel spins", "energy_meV_per_magnetic_atom": 0}]}, "structure": {"cell": {"a": 5.282, "b": 9.397, "c": 7.062, "beta": 118.5}, "sites": [["Ag", "4g", 0, 0.3217, 0], ["Cu", "2c", 0, 0, 0.5], ["Pt", "4h", 0, 0.3361, 0.5], ["O", "4i", 0.2324, 0, 0.3466], ["O", "8j", 0.275, 0.1743, 0.6639]], "relaxed_in": "r²SCAN+U (U = 3 eV on Cu)", "starting_structure": "a calculated one from the Alexandria database"}, "ground_state": {"method": "r²SCAN+U", "program": "dft", "energy_above_hull_meV_per_atom": 12}, "notes_on_the_results": {"notes": ["By their coarse meshes of k-points, the list's energies can be several meV off.", "The crystal's relaxation moved far from the starting structure.", "Spins are opposed in all of the Cu–Cu pairs at 5.28 Å and in half at 5.39 Å. The spins form alternating (110) layers, 4.2 Å apart.", "This is the lowest state found from 11 collinear starts. The list's distances and energies, per Cu, are from rougher runs with fewer k-points, on the structure relaxed from parallel spins. With the full k-points, and relaxed only where that promised a gain, this state lies 1.0 meV per Cu below parallel spins. Relaxing this order promised next to no gain, so its structure is the one to which the parallel start relaxed. The list leaves out further states, from 0.0 up.", "The electrons with a U may settle in several states, and this is the lowest that a search found in this cell."]}}